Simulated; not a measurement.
{"formula": "CuMgPtO4", "space_group": "Imma", "property": "band gap", "method": {"name": "HSE06, without phonons or spin–orbit coupling", "program": "dft", "known_error": "In our tests on nine magnetic oxides of copper, HSE06's gap was always wider than the measured one, by 1.4 eV on average."}, "notes": ["Whether the gap is direct is judged in the zone of the magnetic cell, which is twice as large as the crystal's primitive cell and folds its bands.", "HSE06 with spin–orbit coupling isn't set up here for magnets.", "Spin–orbit coupling, which is left out, may change this gap.", "The remaining notes are on the crystal's structure and ground state.", "r²SCAN binds monovalent Cu in oxides too weakly against divalent Cu and the metal, by about 0.1 eV for each Cu atom in our test against measurement. So it makes Cu₂O unstable against CuO and Cu, though the real one is stable.", "The ground state's band edges weren't searched for again with spin–orbit coupling, so its gap with that may be too wide. The ground state's two gaps alone don't show whether spin–orbit coupling has inverted the bands.", "Without a U, r²SCAN can turn an insulating oxide or halide with moments into a metal.", "r²SCAN can give a metal moments that are too large, or that the real one lacks, and can choose the wrong order."], "caution": "The crystal's structure or ground state is in some doubt; see the notes after the results.", "structure": {"cell": {"a": 5.967, "b": 5.962, "c": 8.702}, "sites": [["Cu", "4e", 0, 0.25, 0.6475], ["Mg", "4c", 0.25, 0.25, 0.25], ["Pt", "4a", 0, 0, 0], ["O", "8h", 0, 0.0127, 0.2312], ["O", "8i", 0.2305, 0.25, 0.0107]], "relaxed_in": "r²SCAN", "starting_structure": "a calculated one, made by putting other elements into a structure from the Materials Project or the Crystallography Open Database and relaxing it with the learned potential PET-OMat"}, "values": {"band_gap_eV": 2.1, "gap_type": "indirect", "least_direct_gap_eV": 2.18, "band_gap_with_spin_orbit_eV": null, "sizes_of_the_largest_moments_within_atomic_spheres_μB": {"Cu": 0.73}}, "ground_state": {"method": "r²SCAN", "program": "dft", "energy_above_hull_meV_per_atom": 72, "band_gap_eV": 0.0, "band_gap_with_spin_orbit_eV": 0.07, "magnetic_order": "antiferromagnetic"}, "notes_on_the_results": {"notes": ["The structure was relaxed as a metal's, since r²SCAN leaves it no gap.", "The remaining notes are on the crystal's structure and ground state.", "Started from a learned potential's guess instead, DFT relaxes the crystal into another form, with space group Imma and 10.74 Å³ per atom, which is 14 meV per atom lower, and which the energy above the hull doesn't count."]}, "run_times": {"this_property": ["HSE06 single point with band energies, 4 runs (28 atoms, 64 k-points, spin-polarised): from 2.4 min (bands at 9 k-points) to 3.7 min (bands at 10 k-points) on 32 vCPUs (AMD EPYC), summing to 11 min."]}}